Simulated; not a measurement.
{"formula": "Yb2MgReO6", "space_group": "P2_1/c", "property": "band gap", "method": {"name": "HSE06, without phonons or spin–orbit coupling", "program": "dft", "known_error": "In our one test on a magnet of a 4d or 5d metal HSE06's gap was about 2 eV wider than the measured one, and in 44 magnetic insulators of 3d metals it missed by 0.7 eV on average."}, "notes": ["HSE06 with spin–orbit coupling isn't set up here for magnets.", "Spin–orbit coupling, which is left out, splits a partly filled f shell, and may change this gap markedly.", "Coordinates of k are in the reciprocal axes of the conventional cell.", "The remaining notes are on the crystal's structure and ground state.", "r²SCAN binds trivalent Yb too weakly, by about 0.6 eV for each Yb atom beyond its usual error, and divalent YbCl₂ by 0.4, in our tests against measurement. It also puts Yb's filled 4f levels too high, which narrows the gap of a compound of divalent Yb or closes it.", "The magnetic orders were compared without spin–orbit coupling, which is strong on Re, and can change which is lowest.", "r²SCAN can give a metal moments that are too large, or that the real one lacks, and can choose the wrong order."], "caution": "Some of these results are doubtful; see the notes after them.", "structure": {"cell": {"a": 5.305, "b": 5.614, "c": 9.321, "beta": 124.76}, "sites": [["Yb", "4e", 0.2303, 0.0679, 0.7519], ["Mg", "2a", 0, 0, 0], ["Re", "2d", 0.5, 0, 0.5], ["O", "4e", 0.14, 0.193, 0.4413], ["O", "4e", 0.2545, 0.702, 0.4402], ["O", "4e", 0.3696, 0.0412, 0.2551]], "relaxed_in": "r²SCAN", "starting_structure": "a guess, made by putting other elements into another crystal's structure, and relaxing or resizing it with learned potentials"}, "values": {"band_gap_eV": 1.29, "gap_type": "direct", "valence_top_at": "zone-boundary point k = (0.5, 0.5, −0.5)", "conduction_bottom_at": "zone-boundary point k = (0.5, 0.5, −0.5)", "least_direct_gap_eV": 1.29, "band_gap_with_spin_orbit_eV": null}, "ground_state": {"method": "r²SCAN", "program": "dft", "energy_above_hull_meV_per_atom": 29, "band_gap_eV": 0.0, "band_gap_with_spin_orbit_eV": 0.0, "magnetic_order": "ferrimagnetic"}, "notes_on_the_results": {"notes": ["Both edges belong to the majority spin.", "The conduction bands are as low at the zone-boundary point k = (0, 0.5, 0.5), to within 0.01 eV.", "HSE06 can hold up moments and open a false gap in a compound of a 4d or 5d metal that is really a metal, as many ruthenates and molybdates are.", "The structure was relaxed as a metal's, since r²SCAN leaves it no gap.", "The remaining notes are on the crystal's structure and ground state.", "With an open 4f shell on Yb, the crystal may really have a gap: in our tests r²SCAN left none in NaYbS₂, to which HSE06 gave 2.2 eV."]}, "run_times": {"this_property": ["HSE06 single point with band energies (20 atoms, 64 k-points, bands at 10 k-points, spin-polarised): 43 min on 16 vCPUs (Intel Xeon)."]}}